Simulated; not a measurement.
{"film": "amorphous In–Ga–Zn oxide (In:Ga:Zn = 4:1:1)", "defect": "one added O", "series": "Added O atoms in amorphous In–Ga–Zn oxide (In:Ga:Zn = 4:1:1), from site to site", "method": "Plane-wave PAW DFT in our DFT code, at the one k-point (¼, ¼, ¼) and at the film's own fixed lattice. r²SCAN found the structures, with the middle of a smooth cutoff at 330 eV in the searches and then at 540 eV. HSE06, DD-PBE0 and HISS are single points at those structures, at 510 eV. DD-PBE0 has 1/ε∞ = 0.257 of exact exchange, by the film's calculated ε∞, and HISS is a double range-separated hybrid. An even number of electrons was relaxed without spin, and then tested for a lower magnetic state in r²SCAN, but in the hybrids only at a peroxide's saddles with a narrow gap. \"HSE06, relaxed\" is no single point, but has each structure converged again in HSE06. At each charge DFT relaxed starting structures about the site. Where a first round of those gave a form of the wanted sort, with an even number of electrons, a learned potential proposed more. The lowest form of that sort was taken, which needn't be the lowest in the cell. Where hops were searched, it then settled, step by step, into any lower minimum that it reaches with its charge kept, either over less than 0.2 eV or, if that minimum is no hop away, by a way no higher than its lowest hop. The film wasn't annealed about it. At −2 the added O is an oxide ion like the rest, and is taken to be the one that is left over when all O are matched to the perfect film's sites by the least movement. At 0 two O are bonded, as a peroxide. The first starts lay within about 3.5 Å of the chosen O, and were followed wherever they relaxed to. The charge −1, which has one hole within 4.2 Å of the added O, was searched from their forms. A single hole counts as trapped if two atoms have at least 0.45 of its spin in r²SCAN, by Hirshfeld's moments. r²SCAN tends to spread a hole, and to distort the film too little about it. It may find none where a hybrid would, and the hybrids' single points may bind one too weakly. That, or a missed form, would make the correlation energy U too low. So a hole was also relaxed in HSE06 directly, with the metals pushed back from one O near the defect, and the spin set there. It began from r²SCAN's lowest minimum, or from the form with no hole, and r²SCAN's starts may include its result. In \"HSE06, relaxed\", levels and comparisons between sites take the lower of the two forms, unless that hole went over 4.2 Å away. Where it's over 0.1 eV the lower, those comparisons leave out the other methods' values that involve this charge, as a film's means always do. They leave out those values in every method where HSE06's hole didn't stay at the defect, and r²SCAN's lies over 0.2 eV above one that spread or went elsewhere. A formation energy has the Fermi level at the same method's conduction edge, counts O from ½O₂ at rest, and has Kumagai and Oba's correction for a charge's images. A level (q/q′) is the Fermi level at which those charges' lowest forms tie. Unless they say otherwise, levels are counted from the same method's conduction edge in the perfect cell, with its atoms at rest, so a positive one is in the band. The valence edge is that cell's highest filled level, and a level under it means that the holes would rather be in the band. Two charges' forms may lie at different places, and what is calculated from both then includes the energy of that move. The edges are from a 2×2×2 mesh through Γ. Electrons that spread over more than a quarter of the atoms are the band's, and give no value. Atoms' charges and spins, lengths and harmonic wavenumbers are r²SCAN's, the last with all but the defect's own atoms held. A free energy adds the ideal gases, those atoms' modes and an O₂'s spin states, less the chosen O's three modes for each O of the film that those atoms include or replace, and no other change in the film's vibrations or edges. To see whether the glass itself had relaxed, each of r²SCAN's forms was undone and relaxed, which can miss a gain. A form one hop away wasn't, and may include one. It's the end of a hop that was recorded, and others may end lower. In, Ga and Zn count as bonded to O, F or N within 2.65, 2.35 and 2.5 Å, and to Cl within 0.35 more. Two anions are bonded within 2.1 Å, or 2.3 with Cl. A metal's count of O leaves out an added O₂. Its bond to O is broken or made if it passes that length by 0.15 Å on both sides. Coordinates are in Å from the middle of the defect's anions, or from the O that has most of a lone hole, as are a form's distances to the chosen site and to other forms. The film's change leaves out any atom that is added or taken out, with its bonds.", "film's_making": "The film is modelled by 7 cubic, periodic and stoichiometric cells of 174 atoms, with no surface and no hydrogen of their own. A learned potential cooled each from a melt, at 10 K/ps from 1,900 to 700 K, at no pressure. 1 more of this film's cells was dropped for beginning to crystallise. r²SCAN relaxed the cells to zero pressure, though a cube keeps a shear stress of about 1 GPa, and aged them: it put a vacancy (neutral, and +2) or a proton at each O, or a hydride beside each metal atom, relaxed, undid that and relaxed again, and kept any form that was over 0.04 eV lower with no O–O or metal–metal bond. A wider search can still find lower ones. A sputtered or ALD film isn't made so, and its structure may differ.", "known_errors": "At 30 sites of ten such defects in three compositions, r²SCAN's search was repeated with up to twice the starts and other random shakes. Of their 55 forms, 51 kept their energy within 0.05 eV. The other four differed by 0.3 to 0.5 eV (20 to 35% of r²SCAN's mean gap), two each way, so a search can miss a lower form. In cells four times as large, relaxed again in r²SCAN at the lower cutoff and with no new search, 55 formation energies moved by 0.13 eV, and 39 levels by 0.12 (root mean squares; both about 9% of that gap). Those of charged added O, of two holes and of two trapped electrons moved by up to 0.5. At the same structures, 16 r²SCAN levels differed in VASP by 0.04 eV, and 47 formation energies by 0.08 (root mean squares; 3 and 6% of that gap). From each method's conduction edge, 27 two-electron levels of added O, and of N, F or Cl in an O's place, lay on average 0.60 eV higher in r²SCAN than in the RPA with G₀W₀'s edge, and 0.42 higher in HSE06 (20 and 14% of G₀W₀'s gap). DD-PBE0's and HISS's differed from the RPA's by 2 and 4% of it (root mean squares).", "lab_check": "No energy or level of this defect in an amorphous film was compared with a measurement, so those and their trends with composition are unchecked. We found no sound measured energy of a peroxide of In, Ga or Zn. In crystals, the enthalpies of making Li₂O₂, SrO₂ and BaO₂ from their metals' oxides and O₂ were compared with measured ones, at 298 K and with r²SCAN's harmonic modes. HSE06's were too high by 0.29 eV for each added O (a root mean square; 49% of their size), which misses our bar of 0.2 eV, DD-PBE0's by 49%, HISS's by 41% and r²SCAN's by 27%. HSE06's changes between metals were off by 17% of the measured changes, within our bar of 50%. HSE06's gap of amorphous InGaZnO₄ is 21% under measured ones, and DD-PBE0's and HISS's are 8 to 9% over.", "cell": {"atoms": "In48 Ga12 Zn12 O102", "side_Å": 13.16, "film's_density_g/cm³": 6.37}, "site": "cell 1, site 98, an O that was chosen at random, apart from its cell's others", "cell's_gap_eV": {"r²SCAN": 1.07, "HSE06": 2.11, "DD-PBE0": 2.86, "HISS": 2.98, "HSE06, relaxed": 2.19}, "calculated_static_permittivity_in_the_correction": 14.0, "charges": [{"charge": "0", "starting_structures": "42", "it_is": "a peroxide ion", "bonds": ["O–O at 1.473 Å"], "its_anions": [{"atom": "O", "its_metals_(and_how_many_O_each_has)": "In at 2.22 Å (6 O), In at 2.30 Å (6 O), In at 2.30 Å (5 O)", "Bader_charge_e": -0.74}, {"atom": "O", "its_metals_(and_how_many_O_each_has)": "In at 2.16 Å (5 O), In at 2.17 Å (5 O)", "Bader_charge_e": -0.69}], "from_the_chosen_site_Å": 3.56, "film's_change": {"furthest_move": "O by 0.90 Å", "move_over_0.5_Å": "2 O", "bonds_broken": "2 In–O", "bonds_made": "2 In–O"}, "atoms_within_3.5_Å_xyz": "O 0.05 -0.05 -0.73; O -0.05 0.05 0.73; In 0.02 2.21 0.77; In -1.02 -1.57 1.79; In 0.19 -2.09 -1.62; In -1.92 0.54 -1.76; In 1.96 0.81 -1.68; O -1.13 2.47 -1.11; O 1.96 2.23 0.03; O -0.76 -2.88 0.15; O -3.14 0.31 -0.14; O 2.12 -2.25 -0.88; O -1.78 -1.54 -2.22; O 1.05 -0.50 -3.08", "its_own_atoms'_wavenumbers_cm⁻¹": [893, 536, 415, 375, 283, 188], "formation_energy_eV": {"r²SCAN": 0.36, "HSE06": 0.6, "DD-PBE0": 0.59, "HISS": 0.56, "HSE06, relaxed": 0.59}, "to_add_for_a_free_energy_eV": {"against": "0.2 bar of O₂"}}, {"charge": "−1", "starting_structures": "8, of which 4 spread the hole over many atoms", "its_anions": [{"atom": "O", "its_metals_(and_how_many_O_each_has)": "In at 2.14 Å (6 O), In at 2.17 Å (6 O), In at 2.18 Å (6 O), In at 2.62 Å (6 O)", "Bader_charge_e": -1.03, "spin": 0.47}], "atoms_with_at_least_0.1_of_the_hole's_spin": [{"atom": "O", "its_metals_(and_how_many_O_each_has)": "In at 2.14 Å (6 O), In at 2.17 Å (6 O), In at 2.18 Å (6 O), In at 2.62 Å (6 O)", "Bader_charge_e": -1.03, "spin": 0.47, "is_the_defect's_own_atom": true}, {"atom": "O", "its_metals_(and_how_many_O_each_has)": "In at 2.08 Å (5 O), In at 2.12 Å (6 O), In at 2.33 Å (6 O), In at 2.48 Å (6 O)", "Bader_charge_e": -1.1, "spin": 0.35, "from_the_first_Å": 2.17, "is_the_defect's_own_atom": false}], "from_the_chosen_site_Å": 4.04, "film's_change": {"furthest_move": "O by 0.95 Å", "move_over_0.5_Å": "2 O and 1 Zn", "bonds_broken": "1 In–O", "bonds_made": "2 In–O and 1 Zn–O"}, "atoms_within_3.5_Å_xyz": "O 0.00 0.00 0.00; In 1.80 0.80 -0.85; In -2.01 0.49 -0.64; O -1.30 0.25 1.72; In 0.02 -2.05 -0.75; O 0.93 -0.55 -2.28; In -0.19 2.06 1.61; O -2.01 -1.56 -1.23; O -1.36 2.51 -0.26; O 1.76 2.19 0.93; O 1.95 -2.31 -0.06; O -0.89 -2.88 1.02; O -1.45 1.13 -2.74; In -1.24 -1.59 2.69; O 0.96 2.70 -1.77", "formation_energy_eV": {"r²SCAN": 0.31, "HSE06": 0.52, "DD-PBE0": 0.18, "HISS": -0.05, "HSE06, relaxed": 0.49}, "of_which_the_images'_correction_in_r²SCAN_eV": 0.08, "the_hole_as_it_relaxed_in_HSE06_directly,_with_that_method's_lengths_and_spins": {"its_anions": [{"atom": "O", "its_metals_(and_how_many_O_each_has)": "In at 2.15 Å (6 O), In at 2.16 Å (6 O), In at 2.18 Å (6 O), In at 2.58 Å (6 O)", "spin": 0.48}], "atoms_with_at_least_0.1_of_the_hole's_spin": [{"atom": "O", "its_metals_(and_how_many_O_each_has)": "In at 2.15 Å (6 O), In at 2.16 Å (6 O), In at 2.18 Å (6 O), In at 2.58 Å (6 O)", "spin": 0.48, "is_the_defect's_own_atom": true}, {"atom": "O", "its_metals_(and_how_many_O_each_has)": "In at 2.07 Å (5 O), In at 2.11 Å (6 O), In at 2.39 Å (6 O), In at 2.51 Å (6 O)", "spin": 0.39, "from_the_first_Å": 2.13, "is_the_defect's_own_atom": false}], "from_the_chosen_site_Å": 4.03, "from_the_other_charges'_forms_Å": {"0": 0.8, "−2": 0.1}, "film's_change": {"furthest_move": "O by 0.92 Å", "move_over_0.5_Å": "2 O and 1 Zn", "bonds_broken": "1 In–O", "bonds_made": "2 In–O and 1 Zn–O"}, "formation_energy_eV": {"HSE06, relaxed": 0.48}}}, {"charge": "−2", "starting_structures": "39", "it_is": "an oxide ion", "its_anions": [{"atom": "O", "its_metals_(and_how_many_O_each_has)": "In at 2.06 Å (6 O), In at 2.16 Å (6 O), In at 2.16 Å (6 O), In at 2.38 Å (6 O)", "Bader_charge_e": -1.3}], "from_the_chosen_site_Å": 4.03, "film's_change": {"furthest_move": "O by 1.19 Å", "move_over_0.5_Å": "2 O and 1 Zn", "bonds_broken": "1 In–O", "bonds_made": "3 In–O and 1 Zn–O"}, "atoms_within_3.5_Å_xyz": "O 0.00 0.00 0.00; In 1.69 0.73 -0.91; In -0.03 -2.01 -0.78; In -2.06 0.39 -0.52; In -0.29 1.79 1.55; O -1.67 0.20 1.78; O 0.89 -0.64 -2.39; O -1.47 2.44 -0.31; O 1.68 2.14 0.92; O -2.11 -1.61 -1.24; O 1.88 -2.40 -0.12; O -0.97 -2.91 0.98; O 0.85 2.63 -1.82; O -1.54 1.03 -2.79; In -1.45 -1.63 2.66; O 3.48 0.30 0.04", "its_own_atoms'_wavenumbers_cm⁻¹": [600, 450, 322], "highest_filled_Kohn–Sham_level,_where_it's_over_the_valence_edge_and_lies_at_the_defect,_from_the_conduction_edge_eV": {"r²SCAN": -0.69, "HISS": -2.6, "HSE06, relaxed": -1.8}, "formation_energy_eV": {"r²SCAN": -0.35, "HSE06": -0.53, "DD-PBE0": -1.21, "HISS": -1.68, "HSE06, relaxed": -0.6}, "of_which_the_images'_correction_in_r²SCAN_eV": 0.36, "to_add_for_a_free_energy_eV": {"against": "0.2 bar of O₂", "100 °C": 0.39}}], "between_the_charges'_forms_in_r²SCAN_Å": {"0 and −1": 0.8, "0 and −2": 0.8, "−1 and −2": 0.1}, "levels_from_the_conduction_edge_eV": {"(0/−2)": {"r²SCAN": -0.35, "HSE06": -0.57, "DD-PBE0": -0.9, "HISS": -1.12, "HSE06, relaxed": -0.6}, "(0/−1)": {"r²SCAN": -0.04, "HSE06": -0.08, "DD-PBE0": -0.42, "HISS": -0.62, "HSE06, relaxed": -0.11}, "(−1/−2)": {"r²SCAN": -0.67, "HSE06": -1.05, "DD-PBE0": -1.39, "HISS": -1.63, "HSE06, relaxed": -1.09}}, "those_levels_over_the_valence_edge_eV": {"(0/−2)": {"r²SCAN": 0.71, "HSE06": 1.54, "DD-PBE0": 1.96, "HISS": 1.86, "HSE06, relaxed": 1.59}, "(0/−1)": {"r²SCAN": 1.03, "HSE06": 2.02, "DD-PBE0": 2.45, "HISS": 2.36, "HSE06, relaxed": 2.08}, "(−1/−2)": {"r²SCAN": 0.4, "HSE06": 1.06, "DD-PBE0": 1.47, "HISS": 1.35, "HSE06, relaxed": 1.1}}, "correlation_energy_U,_the_second_electron's_level_less_the_first's_eV": {"r²SCAN": -0.62, "HSE06": -0.97, "DD-PBE0": -0.97, "HISS": -1.02, "HSE06, relaxed": -0.98}, "stablest_of_these_charges_at_the_conduction_edge,_before_any_hop": {"r²SCAN": "−2", "HSE06": "−2", "DD-PBE0": "−2", "HISS": "−2", "HSE06, relaxed": "−2"}, "those_methods_agree_on_it": true, "repeats": [{"method": "r²SCAN in VASP 6.6.1, with its usual PAW potentials (In_d, Ga_d, Zn and O), at 600 eV and at the same k-point and structures. Where a filled level lies within 0.5 eV of the conduction edge, the lower of a singlet and a triplet is taken. A charged cell's PBEsol start warns of BRMIX, as it begins from neutral atoms. The gases, the alignment, the gap and the edge are VASP's own, the last two from a run at Γ alone.", "cell's_gap_eV": 1.05, "formation_energy_by_charge_eV": {"0": 0.27, "−2": -0.32}, "level_(0/−2)_from_the_conduction_edge_eV": -0.3}], "notes": ["At charge 0, the film doesn't go back once the defect is undone, but in r²SCAN stays 0.06 eV over where it began.", "At charge −1, the film doesn't go back once the defect is undone, but in r²SCAN stays 0.07 eV over where it began.", "At charge −2, the film doesn't go back once the defect is undone, but in r²SCAN stays 0.07 eV over where it began."], "note_on_the_runs": "A run of rough relaxations has up to four, with the time of all and the steps of the longest.", "run_times": ["rough r²SCAN relaxations of a search, in our DFT code, 33 runs (174 to 175 atoms): 184 to 4,531 s each on 4 vCPUs (AMD EPYC, Intel Xeon).", "relaxations with a learned potential, and not DFT, 2 runs (175 atoms): 7 to 9 s each on one shared H100.", "r²SCAN relaxation and single point, in our DFT code, 6 runs (174 to 175 atoms): 214 to 487 s each on 8 vCPUs (AMD EPYC, Intel Xeon).", "single points in HSE06, DD-PBE0, HISS, with the search for lower states, in our DFT code, 3 runs (175 atoms): 40 to 171 s each on one H100.", "HSE06 relaxation and single point, in our DFT code, 4 runs (175 atoms): 21 to 101 s each on one H100.", "r²SCAN force constants by finite differences, in our DFT code, 3 runs (174 to 175 atoms): 259 to 506 s each on 8 vCPUs (AMD EPYC).", "the molecule O₂ in each method, in our DFT code (2 atoms): 58 s on one H200.", "rough r²SCAN relaxations of a search, in our DFT code (174 atoms): 38 s on 8 vCPUs (AMD EPYC).", "r²SCAN relaxation and single point, in our DFT code (174 atoms): 14 s on one H200.", "single points in HSE06, DD-PBE0, HISS, with the search for lower states, in our DFT code (174 atoms): 53 s on one H200.", "HSE06 relaxation and single point, in our DFT code (174 atoms): 26 s on one H200.", "single points in r²SCAN, HSE06, DD-PBE0, HISS, with the search for lower states, in our DFT code (174 atoms): 149 s on one H200.", "single points in HSE06, with the search for lower states, in our DFT code (174 atoms): 40 s on one H200."]}